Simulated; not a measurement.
{"formula": "MgAuAl", "space_group": "Pnma", "property": "optical response and colour of a metal", "method": {"name": "r²SCAN", "program": "our DFT code", "known_error": "In our tests on 21 metals, its reflectance near 633 nm missed the measured one by 4 percentage points in the median, but by 19 to 28 in copper, TiN and AuAl₂, and in an earlier test by 38 in VN."}, "notes": ["The spectrum is that of independent particles, without local fields or spin–orbit coupling. The free electrons' damping isn't calculated, but taken as 0.1 eV. The transitions between bands are smeared by 0.1 eV, and their lifetimes, which would smooth peaks and dips, are left out.", "A reflectance is a flat surface's at normal incidence, and the colour is that of its mirror reflection in daylight. They and ε are means over polarisations. The film is free-standing and has that mean ε, and the sunlight is AM1.5G. The sphere is far smaller than the wavelength, and a value for a range is a mean over photon energy. The dip is the lowest clear local minimum from 390 to 750 nm, and its place is only rough.", "r²SCAN puts the filled d bands of Au too high, so any transitions from them begin too low, in a true metal by some tenths of an eV.", "The lowest plasmon is taken as the first energy at which ε₁ rises through zero with an ε₂ under 2, or under 5 if that zero is sharp. The strongest peak of energy loss can lie far higher. Over 8 eV ε₁ often grazes zero, so the plasmon can be many eV wide, and another zero could have counted. Its energy hasn't been tested against measurement."], "structure": {"cell": {"a": 6.62, "b": 4.083, "c": 7.983}, "sites": [["Mg", "4c", 0.0347, 0.25, 0.1668], ["Au", "4c", 0.2693, 0.25, 0.857], ["Al", "4c", 0.147, 0.25, 0.5501]], "relaxed_in": "r²SCAN", "starting_structure": "a guess, made by putting other elements into another crystal's structure, and relaxing or resizing it with learned potentials"}, "values": {"unscreened_plasma_energy_of_free_electrons_eV": 5.8, "least_unscreened_plasma_energy_over_polarisations_eV": 5.39, "polarisation_of_plasmon_and_onset": "along b", "lowest_plasmon_eV": 8.77, "interband_onset_eV": null, "reflectance_percent": {"450 nm": 58, "550 nm": 57, "633 nm": 70, "650 nm": 72}, "permittivity_at_633_nm": {"ε1": -12, "ε2": 13}, "dip_in_reflectance": {"wavelength_nm": 430, "reflectance_percent": 57}, "interband_ε2": {"0.5 eV": 85, "0.75 eV": 75, "1 eV": 53, "1.25 eV": 37, "1.5 eV": 24, "2 eV": 13, "3 eV": 13, "5 eV": 3.3}, "plasmonic_quality_−ε1/ε2_at_633_nm": 0.91, "colour_CIELAB": {"L*": 83, "a*": 4, "b*": 2, "C*": 4}, "sunlight_absorbed_by_an_opaque_piece_percent": 28, "daylight_through_a_10_nm_film_percent": 27, "width_of_hyperbolic_range_eV": 0.0, "absorption_of_a_small_sphere_in_water_um2_per_um3": {"400 to 700 nm": 17, "700 to 1350 nm": 2.8}, "mean_interband_ε2_from_800_to_2500_nm": 53}, "ground_state": {"method": "r²SCAN", "program": "our DFT code", "energy_above_hull_meV_per_atom": 0, "magnetic_order": "none"}, "notes_on_the_results": {"notes": ["The free electrons' plasma energy is 5.80 eV (5.4 along a, 6.2 along b and 5.8 along c). The plasmon is given for light polarised along b, where the crystal conducts best. With the transitions between bands, the lowest plasmon lies at 8.77 eV, where that polarisation's ε₁ rises through zero and ε₂, with the free electrons' part, is 1.8.", "Up to 8 eV, the mean ε₂ of the transitions between bands has a local peak of 18 at 2.4 eV. For light polarised along b, the ε₂ of the transitions between bands is already over 1 at 0.3 eV, the lowest energy that is looked at, so no onset is given. A clear window, in which it stays under 1 just above the plasmon, is looked for only where the plasmon lies under 5 eV.", "At 633 nm, depending on the polarisation, it reflects 69% along a, 74% along b and 67% along c, a contrast of 8 points by the unrounded values.", "Between 0.5 and 5 eV, a small sphere of it in water absorbs with its most prominent peak at 2.20 eV, where its cross-section for each volume is 17 μm² per μm³ and ε is −7.1 + 10i for the polarisation that absorbs most. By 5 eV that cross-section has risen further, to 158. The sphere's plasmon needs ε₁ near −3.5 and a small ε₂.", "The remaining notes are on the crystal's structure and ground state.", "An estimate puts this formula's other structure higher. It rests on a stored DFT result in ABINIT's r²SCAN, shifted by a fit to the scale of our DFT code's r²SCAN. Only the shift depends on a structure that a learned potential relaxed."]}, "run_times": {"this_property": ["Our DFT code, r²SCAN single point with independent-particle optics (12 atoms, 280 k-points, 140-point k-mesh for the optics, 130 bands, k·p interpolation between the k-points): 93 s on 4 vCPUs (AMD EPYC)."]}}